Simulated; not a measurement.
{"formula": "BiAl2SbO8", "space_group": "Cmmm", "property": "band gap", "method": {"name": "HSE06, without phonons or spin–orbit coupling, but for the values that name the coupling", "program": "dft", "known_error": "In our tests on 31 oxides and halides of Zn, Cd, Ga, In, Ge, Sn or Sb, HSE06's gap was nearly always narrower than the measured one, by 0.55 eV on average."}, "notes": ["The change that spin–orbit coupling makes to the gap is from HSE06 made self-consistent with it."], "structure": {"cell": {"a": 6.374, "b": 6.487, "c": 6.188}, "sites": [["Bi", "2a", 0, 0, 0], ["Al", "4l", 0, 0.5, 0.2579], ["Sb", "2d", 0, 0, 0.5], ["O", "4g", 0.321, 0, 0], ["O", "4h", 0.309, 0, 0.5], ["O", "8n", 0, 0.2065, 0.2625]], "relaxed_in": "r²SCAN", "starting_structure": "a calculated one from the Alexandria database"}, "values": {"band_gap_eV": 2.18, "gap_type": "direct", "valence_top_at": "Γ", "conduction_bottom_at": "Γ", "least_direct_gap_eV": 2.18, "band_gap_with_spin_orbit_eV": 2.23, "least_direct_gap_with_spin_orbit_eV": 2.23}, "ground_state": {"method": "r²SCAN", "program": "dft", "energy_above_hull_meV_per_atom": 69, "band_gap_eV": 1.11, "band_gap_with_spin_orbit_eV": 1.15, "magnetic_order": "none"}, "run_times": {"this_property": ["HSE06 single point with band energies (12 atoms, 108 k-points, bands at 2 k-points): 20 s on 16 vCPUs (AMD EPYC).", "HSE06 single point (12 atoms, 32 k-points): 6 s on 16 vCPUs (AMD EPYC).", "HSE06+SOC single point (12 atoms, 32 k-points): 27 s on 16 vCPUs (AMD EPYC).", "Together these used 14 vCPU-minutes."]}}